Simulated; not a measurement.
{"material": "amorphous SiO₂/largely crystalline HfO₂ with an oxide layer of 75% Ba and 25% La", "family": "dipole layers between amorphous silica and largely crystalline hafnia", "design": {"dopant": "Ba", "codopant": "La", "share": 25}, "added_cations_1e14_per_cm2": {"Ba": 5.44, "La": 1.81}, "method": "Learned potentials made this structure. NEP89 quenched the two films, and PET-MAD relaxed them, and then, with every mass set to 25 u, melted the middle of the stack at 5000 K, held it at 3200 K for 4.5 ps, cooled it to 1400 K in 9 ps and then to 100 K, and relaxed it. r²SCAN at 500 eV (PAW, Γ point, dipole correction) then relaxed it for up to 12 steps, towards 0.12 eV/Å. Atoms tagged 0 stayed where the potentials put them, and those tagged 2 moved as one body. The undoped stacks' and crystalline oxides' values were calculated beforehand in the DFT code, with the same PAW files. A threshold shift is the vacuum step of a blank, which is the same stack with a layer of HfO₂, less this stack's.", "check_against_measurements": "This method missed its check: for six elements, differences between mean shifts were 0.32 V off, where 0.25 was allowed and predicting no change gives 0.44. That supports a large change's direction, and not its size. The other quantities are unchecked. No measured shift was compared for Ba.", "limits": "There is no silicon channel, gate metal or fixed charge, and the layer was put at the interface by hand. The potentials have no explicit long-range electrostatics. PET-MAD's energies favour large dipoles more than r²SCAN's do, so it probably exaggerates differences between layers. The slab's free faces can set its gap. The melt's height is fixed by an assumed volume for each oxide, which the added thickness mostly repeats.", "note": "This is one small glass. Its step scatters from glass to glass by 0.6 to 1.2 V, depending on the layer, so only the mean of many is a prediction. A state's shares are as the DFT code divides it among the atoms, and another division would give other shares.", "zero_of_the_shifts": "The blank only adds HfO₂ to HfO₂, which should shift nothing, yet its vacuum step lies 0.26 ± 0.05 V from that of the stack with no layer, for an unknown cause. So the zero of these shifts is unsure by about that much, and those from the blank were mostly more negative than the measured ones.", "threshold_shift_of_all_cells_V": {"mean": -1.266, "standard_error": 0.076, "cells": 128, "mean_from_the_stack_with_no_layer": -1.001}, "r2SCAN": {"vacuum_step_hafnia_less_silica_eV": -0.773, "slab_gap_eV": 4.472, "highest_filled_state_shares": {"O": 0.95, "Si": 0.0, "Hf": 0.03, "Ba": 0.01, "La": 0.01}, "lowest_empty_state_shares": {"O": 0.43, "Si": 0.01, "Hf": 0.52, "Ba": 0.01, "La": 0.03}, "threshold_shift_V": -1.133, "largest_force_left_eV_per_angstrom": 0.086, "dopants": {"Ba": {"effective_coordination_number": 5.44, "oxygen_bond_angstrom": 2.697, "share_of_its_oxygens_on_Si": 0.7, "share_of_its_oxygens_on_Hf": 0.43}, "La": {"effective_coordination_number": 5.36, "oxygen_bond_angstrom": 2.384, "share_of_its_oxygens_on_Si": 0.55, "share_of_its_oxygens_on_Hf": 0.73}}, "Si_O_Si_bridges": 38, "oxygens_on_one_Si": 20, "O_O_bonds": 0}, "structure_from_the_learned_potentials": {"cell_angstrom": [10.5, 10.5, 30.0], "elements": "O O O O O Si O Si O O O O Si O Si O Si O Si O O O O Si O Si Si Si O Si O O O Si O Si Si O Si Si O O Si O O Si O Si O O O O O O O Si Si O O O O Si O O O O O O Si O O Si O Hf O O O O Hf Hf O O Hf O O Hf O O Hf O Hf O O O O O Hf O Hf O O O O O O O Hf O O O Hf Hf Hf O O Hf O Hf Hf O O O Hf Hf Hf O O O O O O Hf Hf Hf O O Hf O O O O O O Hf Ba Ba O O O O Ba Ba O O O O La Ba La Ba O", "tags": "00010111010101100110000000010110111000000010110111001100010111111011110112222121121122112121222212112222122121122112121222111122211211121111121211111111111111111", "positions_angstrom": [[1.98, 3.914, 8.048], [7.871, 2.614, 8.166], [5.545, 5.747, 6.67], [5.568, 8.006, 10.629], [4.013, 0.08, 6.09], [2.481, 2.182, 11.319], [3.413, 2.986, 10.307], [2.774, 2.657, 14.32], [9.98, 6.447, 5.288], [2.434, 1.541, 17.356], [4.756, 4.007, 8.438], [9.214, 3.219, 15.21], [0.583, 4.335, 8.778], [7.043, 9.964, 9.77], [0.378, 8.336, 15.304], [0.914, 9.46, 9.027], [7.845, 2.907, 6.551], [1.004, 7.604, 13.979], [2.322, 10.132, 9.574], [8.814, 4.104, 6.03], [8.344, 1.584, 5.715], [6.611, 7.559, 8.347], [1.002, 4.284, 5.634], [5.262, 9.753, 6.706], [1.362, 9.98, 6.514], [8.335, 0.04, 6.238], [10.143, 5.045, 6.128], [2.322, 8.845, 17.456], [5.351, 8.254, 6.082], [5.178, 6.956, 14.006], [1.259, 9.909, 18.073], [2.798, 0.661, 8.341], [1.109, 2.639, 14.42], [6.884, 0.894, 10.562], [0.653, 5.151, 15.144], [9.176, 7.733, 5.926], [5.084, 4.227, 6.868], [10.095, 8.07, 7.223], [2.203, 3.553, 6.46], [0.196, 9.522, 7.579], [6.27, 3.27, 6.3], [4.989, 9.603, 8.293], [10.459, 3.9, 14.445], [9.394, 0.018, 7.493], [8.357, 1.607, 10.479], [4.967, 3.301, 9.885], [2.123, 1.965, 6.155], [0.728, 4.43, 11.763], [3.489, 9.708, 16.649], [5.5, 4.416, 10.904], [6.756, 10.362, 6.577], [8.835, 9.25, 5.309], [10.009, 4.346, 12.874], [0.508, 9.942, 15.15], [10.26, 2.956, 8.95], [2.582, 0.539, 6.742], [6.294, 7.138, 6.8], [3.135, 8.933, 10.198], [7.734, 7.048, 6.119], [6.235, 5.894, 13.442], [8.407, 4.218, 10.341], [3.678, 0.838, 16.6], [2.004, 4.776, 20.668], [1.928, 5.218, 12.503], [2.221, 0.661, 10.879], [10.331, 5.324, 7.731], [5.791, 1.906, 9.814], [0.725, 5.112, 10.24], [8.714, 2.893, 9.528], [5.749, 8.419, 14.3], [3.7, 4.014, 6.052], [5.991, 8.8, 9.312], [5.174, 1.146, 17.21], [1.892, 7.294, 23.184], [5.389, 0.611, 24.712], [0.141, 0.925, 22.886], [5.388, 3.418, 24.65], [5.559, 3.286, 15.367], [8.892, 2.044, 23.179], [5.351, 1.271, 19.32], [3.92, 10.39, 19.563], [1.889, 0.612, 24.707], [3.785, 3.808, 20.676], [7.076, 2.519, 19.026], [5.393, 8.672, 24.658], [5.393, 7.296, 23.188], [6.411, 4.876, 17.283], [1.715, 9.904, 20.676], [3.642, 9.96, 24.283], [2.0, 7.353, 21.016], [0.143, 9.962, 24.282], [3.163, 4.127, 14.855], [3.641, 0.926, 22.892], [8.892, 5.859, 24.709], [5.387, 5.858, 24.712], [7.146, 8.704, 22.707], [2.044, 1.0, 19.44], [0.141, 6.178, 22.89], [8.655, 1.013, 19.382], [5.364, 7.915, 20.936], [1.89, 5.858, 24.705], [3.641, 6.179, 22.889], [1.888, 3.419, 24.644], [7.141, 6.179, 22.896], [5.43, 2.278, 21.103], [3.635, 3.448, 22.694], [0.139, 4.708, 24.274], [8.558, 0.854, 17.35], [0.141, 8.699, 22.704], [8.851, 4.665, 20.23], [0.131, 3.583, 20.378], [3.637, 4.708, 24.276], [5.39, 2.044, 23.183], [8.848, 2.234, 21.031], [1.621, 7.812, 16.388], [7.143, 9.962, 24.288], [3.669, 2.462, 19.253], [1.89, 2.043, 23.176], [7.287, 8.515, 20.359], [1.895, 8.67, 24.653], [8.89, 3.42, 24.648], [0.136, 3.45, 22.691], [1.885, 5.981, 19.064], [4.628, 4.774, 16.472], [0.17, 8.488, 20.533], [9.224, 9.77, 20.031], [7.139, 3.453, 22.697], [7.142, 0.929, 22.898], [8.893, 8.671, 24.661], [3.451, 1.357, 15.059], [7.32, 7.838, 18.585], [7.14, 4.709, 24.281], [7.147, 3.802, 20.656], [3.51, 8.677, 20.566], [8.904, 7.487, 21.107], [8.896, 0.612, 24.709], [2.294, 6.134, 14.291], [1.802, 2.247, 21.039], [5.454, 4.839, 20.508], [0.512, 4.568, 18.652], [0.096, 1.842, 19.071], [3.65, 8.702, 22.702], [3.212, 2.256, 12.786], [8.893, 7.298, 23.189], [4.295, 9.785, 12.584], [3.462, 6.421, 10.528], [9.435, 7.918, 15.853], [4.3, 6.417, 15.373], [6.81, 10.456, 19.771], [3.014, 7.922, 18.632], [6.659, 3.315, 12.969], [7.483, 6.322, 11.124], [3.79, 7.068, 13.079], [1.045, 2.877, 11.47], [0.33, 7.287, 18.981], [6.363, 0.77, 12.065], [7.265, 2.858, 16.629], [8.988, 6.043, 17.736], [0.233, 1.17, 16.444], [7.147, 9.067, 16.397], [3.364, 5.096, 17.999]]}, "structure_after_r2SCAN": {"cell_angstrom": [10.5, 10.5, 30.0], "elements": "O O O O O Si O Si O O O O Si O Si O Si O Si O O O O Si O Si Si Si O Si O O O Si O Si Si O Si Si O O Si O O Si O Si O O O O O O O Si Si O O O O Si O O O O O O Si O O Si O Hf O O O O Hf Hf O O Hf O O Hf O O Hf O Hf O O O O O Hf O Hf O O O O O O O Hf O O O Hf Hf Hf O O Hf O Hf Hf O O O Hf Hf Hf O O O O O O Hf Hf Hf O O Hf O O O O O O Hf Ba Ba O O O O Ba Ba O O O O La Ba La Ba O", "tags": "00010111010101100110000000010110111000000010110111001100010111111011110112222121121122112121222212112222122121122112121222111122211211121111121211111111111111111", "positions_angstrom": [[1.98, 3.914, 8.048], [7.871, 2.614, 8.166], [5.545, 5.747, 6.67], [5.642, 8.026, 10.644], [4.013, 0.08, 6.09], [2.59, 2.046, 11.234], [3.449, 2.868, 10.182], [3.1, 2.439, 14.184], [9.98, 6.447, 5.288], [2.828, 1.043, 17.118], [4.756, 4.007, 8.438], [9.59, 2.922, 15.221], [0.583, 4.335, 8.778], [7.108, 9.947, 9.671], [0.634, 7.964, 14.955], [0.914, 9.46, 9.027], [7.845, 2.907, 6.551], [1.182, 7.199, 13.626], [2.37, 10.046, 9.53], [8.814, 4.104, 6.03], [8.344, 1.584, 5.715], [6.611, 7.559, 8.347], [1.002, 4.284, 5.634], [5.262, 9.753, 6.706], [1.362, 9.98, 6.514], [8.335, 0.04, 6.238], [10.143, 5.045, 6.128], [2.722, 8.346, 17.085], [5.351, 8.254, 6.082], [5.456, 6.787, 13.907], [1.658, 9.375, 17.739], [2.798, 0.661, 8.341], [1.437, 2.4, 14.322], [6.932, 0.836, 10.517], [0.976, 4.884, 15.139], [9.176, 7.733, 5.926], [5.084, 4.227, 6.868], [10.095, 8.07, 7.223], [2.203, 3.553, 6.46], [0.196, 9.522, 7.579], [6.27, 3.27, 6.3], [4.989, 9.603, 8.293], [10.784, 3.644, 14.421], [9.394, 0.018, 7.493], [8.387, 1.599, 10.473], [5.0, 3.253, 9.861], [2.123, 1.965, 6.155], [0.903, 4.274, 11.748], [3.835, 9.263, 16.248], [5.514, 4.362, 10.885], [6.756, 10.362, 6.577], [8.835, 9.25, 5.309], [10.238, 4.139, 12.907], [0.814, 9.558, 14.827], [10.26, 2.956, 8.95], [2.582, 0.539, 6.742], [6.294, 7.138, 6.8], [3.174, 8.79, 10.04], [7.734, 7.048, 6.119], [6.555, 5.774, 13.324], [8.414, 4.206, 10.357], [4.044, 0.392, 16.293], [2.426, 4.184, 20.396], [2.181, 4.946, 12.449], [2.337, 0.505, 10.875], [10.331, 5.324, 7.731], [5.847, 1.87, 9.797], [0.772, 5.039, 10.266], [8.724, 2.89, 9.523], [6.008, 8.27, 14.127], [3.7, 4.014, 6.052], [6.005, 8.8, 9.3], [5.558, 0.632, 16.879], [2.348, 6.684, 22.848], [5.846, 0.001, 24.376], [0.598, 0.315, 22.55], [5.845, 2.808, 24.314], [5.84, 2.948, 15.093], [9.349, 1.434, 22.843], [5.786, 0.697, 19.01], [4.368, 9.8, 19.223], [2.346, 0.002, 24.371], [4.233, 3.251, 20.349], [7.498, 1.946, 18.694], [5.85, 8.061, 24.322], [5.849, 6.685, 22.853], [6.885, 4.382, 17.024], [2.174, 9.294, 20.355], [4.099, 9.35, 23.948], [2.457, 6.747, 20.65], [0.6, 9.352, 23.946], [3.484, 3.899, 14.746], [4.098, 0.316, 22.556], [9.348, 5.249, 24.373], [5.843, 5.248, 24.376], [7.602, 8.093, 22.371], [2.48, 0.41, 19.15], [0.598, 5.568, 22.554], [9.08, 0.437, 19.058], [5.808, 7.339, 20.596], [2.346, 5.248, 24.369], [4.098, 5.568, 22.553], [2.344, 2.808, 24.309], [7.597, 5.569, 22.561], [5.898, 1.682, 20.776], [4.091, 2.838, 22.359], [0.595, 4.097, 23.938], [8.971, 0.344, 17.031], [0.598, 8.088, 22.368], [9.314, 4.079, 19.938], [0.58, 2.996, 20.068], [4.094, 4.098, 23.94], [5.847, 1.434, 22.847], [9.277, 1.639, 20.704], [2.001, 7.388, 15.933], [7.599, 9.351, 23.952], [4.116, 1.87, 18.972], [2.347, 1.433, 22.84], [7.739, 7.932, 20.037], [2.351, 8.059, 24.317], [9.347, 2.81, 24.312], [0.593, 2.839, 22.355], [2.305, 5.411, 18.799], [5.087, 4.442, 16.265], [0.598, 7.905, 20.192], [9.663, 9.192, 19.697], [7.596, 2.842, 22.361], [7.598, 0.319, 22.562], [9.35, 8.06, 24.325], [3.758, 1.058, 14.813], [7.762, 7.222, 18.29], [7.596, 4.099, 23.945], [7.607, 3.218, 20.335], [3.959, 8.085, 20.204], [9.364, 6.899, 20.773], [9.353, 0.002, 24.373], [2.589, 5.902, 14.243], [2.24, 1.646, 20.724], [5.918, 4.256, 20.224], [0.977, 3.987, 18.35], [0.526, 1.26, 18.765], [4.107, 8.092, 22.366], [3.438, 2.12, 12.626], [9.349, 6.688, 22.854], [4.377, 9.627, 12.546], [3.559, 6.299, 10.483], [9.739, 7.525, 15.581], [4.715, 6.175, 15.302], [7.246, 9.851, 19.375], [3.432, 7.393, 18.223], [6.977, 3.252, 12.711], [7.684, 6.457, 11.099], [4.039, 6.851, 13.03], [1.147, 2.72, 11.383], [0.78, 6.735, 18.62], [6.438, 0.648, 12.015], [7.549, 2.303, 16.306], [9.443, 5.48, 17.345], [0.622, 0.772, 16.189], [7.483, 8.633, 16.229], [3.88, 4.546, 17.869]]}, "run_times": ["melt and quench of 2 cells with the learned potential PET-MAD, 64 runs (161 atoms): 2,527 to 5,559 s each on 4 vCPUs (AMD EPYC, Intel Xeon).", "r²SCAN relaxation, 128 runs (161 atoms): 138 to 1,475 s each on 16 vCPUs (AMD EPYC, Intel Xeon).", "HSE06 single point, 4 runs (161 atoms): 414 to 770 s each on 16 vCPUs (AMD EPYC, Intel Xeon)."]}